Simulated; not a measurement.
{"formula": "KZrCl14", "space_group": "P1", "property": "a calculation that gave no result", "of": {"calculation": "a fit to the energies of spin orders", "settings": {"transition": "Curie"}}, "method": {"name": "a fit to the energies of spin orders, for the crystal as relaxed in r²SCAN+rVV10", "program": "The DFT code for the ground state"}, "notes": ["The remaining notes are on the crystal's structure and ground state.", "Where the moments lie on non-metals, the gap in r²SCAN+rVV10 can be far narrower than a hybrid functional's.", "r²SCAN+rVV10 can choose the wrong magnetic order, or give one to a crystal that really has none."], "caution": "Some of these results are doubtful; see the notes after them.", "structure": {"cell": {"a": 7.613, "b": 8.437, "c": 8.237, "alpha": 95.85, "beta": 94.45, "gamma": 115.19}, "sites": [["K", "1a", 0, 0, 0], ["Zr", "1a", 0.2827, 0.6499, 0.8202], ["Cl", "1a", -0.0213, 0.599, 0.9658], ["Cl", "1a", 0.1244, 0.9795, 0.3756], ["Cl", "1a", 0.1139, 0.5866, 0.554], ["Cl", "1a", 0.213, 0.3406, 0.8408], ["Cl", "1a", 0.3404, 0.9638, 0.8358], ["Cl", "1a", 0.3297, 0.7147, 0.1425], ["Cl", "1a", 0.433, 0.466, 0.3063], ["Cl", "1a", 0.5081, 0.2949, 0.4154], ["Cl", "1a", 0.5859, 0.9948, 0.4919], ["Cl", "1a", 0.6154, 0.7141, 0.7927], ["Cl", "1a", 0.676, 0.1476, 0.0626], ["Cl", "1a", 0.8505, 0.7776, 0.3323], ["Cl", "1a", 0.8433, 0.1361, 0.6391], ["Cl", "1a", 0.918, 0.2807, 0.2336]], "relaxed_in": "r²SCAN+rVV10", "starting_structure": "a calculated one from the Alexandria database"}, "ground_state": {"method": "r²SCAN+rVV10", "program": "dft", "energy_above_hull_meV_per_atom": 82, "magnetic_order": "ferromagnetic", "kind_of_order_is_decided_in_this_method": false}, "notes_on_the_results": {"notes": ["Those differ slightly, which adds to the error of any difference between the runs, and can by itself fail a check.", "The calculation in r²SCAN+rVV10 gave no ordering temperature. The couplings were to be fitted to the energies of collinear orders. 11 runs were made, in cells of up to 32 atoms, of which 4 are left out, for moments that changed their sizes or directions. The k-meshes have 24 to 48 points. That leaves too few to fix the couplings, so there are no values. Spins that turn over or change size with their order don't follow a Heisenberg model.", "The remaining notes are on the crystal's structure and ground state.", "The crystal's relaxation moved far from the starting structure.", "The magnetic order is undecided, since the lowest states are too close to rank with confidence."]}, "run_times": {"this_calculation": ["r²SCAN+rVV10 single point, 4 runs (spin-polarised): from 92 s (16 atoms, 48 k-points) to 2.1 min (32 atoms, 24 k-points) on 16 vCPUs (Intel Xeon), summing to 7.2 min.", "r²SCAN+rVV10 single point, 7 runs (spin-polarised): from 32 s to 75 s (both of those: 32 atoms, 24 k-points) on 16 vCPUs (Intel Xeon), summing to 5.9 min.", "Together these used 3.5 vCPU-hours."]}}